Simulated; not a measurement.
{"formula": "BaAc2Tl3", "space_group": "P4/mmm", "property": "optical response and colour of a metal", "method": {"name": "r²SCAN", "program": "dft", "known_error": "In our tests on 21 metals, its reflectance near 633 nm missed the measured one by 4 percentage points in the median, but by 19 to 28 in copper, TiN and AuAl₂, and in an earlier test by 38 in VN."}, "notes": ["The spectrum is that of independent particles, without local fields or spin–orbit coupling. The free electrons' damping isn't calculated, but taken as 0.1 eV. The transitions between bands are smeared by 0.1 eV, and their lifetimes, which would smooth peaks and dips, are left out.", "A reflectance is a flat surface's at normal incidence, and the colour is that of its mirror reflection in daylight. They and ε are means over polarisations. The film is free-standing and has that mean ε, and the sunlight is AM1.5G. The sphere is far smaller than the wavelength, and a value for a range is a mean over photon energy.", "The lowest plasmon is taken as the first energy at which ε₁ rises through zero with an ε₂ under 2, or under 5 if that zero is sharp. The strongest peak of energy loss can lie far higher. Over 8 eV ε₁ often grazes zero, so the plasmon can be many eV wide, and another zero could have counted. Its energy hasn't been tested against measurement."], "structure": {"cell": {"a": 4.175, "c": 12.541}, "sites": [["Ba", "1a", 0, 0, 0], ["Ac", "2g", 0, 0, 0.3362], ["Tl", "1d", 0.5, 0.5, 0.5], ["Tl", "2h", 0.5, 0.5, 0.1825]], "relaxed_in": "r²SCAN", "starting_structure": "a calculated one from the Open Quantum Materials Database"}, "values": {"unscreened_plasma_energy_of_free_electrons_eV": 4.1, "least_unscreened_plasma_energy_over_polarisations_eV": 3.31, "polarisation_of_plasmon_and_onset": "across c", "lowest_plasmon_eV": 9.58, "interband_onset_eV": null, "reflectance_percent": {"450 nm": 60, "550 nm": 67, "633 nm": 68, "650 nm": 68}, "permittivity_at_633_nm": {"ε1": -12, "ε2": 20}, "interband_ε2": {"0.5 eV": 43, "0.75 eV": 34, "1 eV": 33, "1.25 eV": 32, "1.5 eV": 31, "2 eV": 18, "3 eV": 6.3, "5 eV": 4.0}, "plasmonic_quality_−ε1/ε2_at_633_nm": 0.64, "colour_CIELAB": {"L*": 85, "a*": -2, "b*": 6, "C*": 6}, "sunlight_absorbed_by_an_opaque_piece_percent": 36, "daylight_through_a_10_nm_film_percent": 28, "width_of_hyperbolic_range_eV": 0.0, "absorption_of_a_small_sphere_in_water_um2_per_um3": {"400 to 700 nm": 24, "700 to 1350 nm": 4.5}, "mean_interband_ε2_from_800_to_2500_nm": 34}, "ground_state": {"method": "r²SCAN", "program": "dft", "energy_above_hull_meV_per_atom": 23, "magnetic_order": "none"}, "notes_on_the_results": {"notes": ["The free electrons' plasma energy is 4.10 eV (4.4 across c and 3.3 along c). The plasmon is given for light polarised across c, where the crystal conducts best. With the transitions between bands, the lowest plasmon lies at 9.58 eV, where that polarisation's ε₁ rises through zero and ε₂, with the free electrons' part, is 0.50.", "For light polarised across c, the ε₂ of the transitions between bands is already over 1 at 0.3 eV, the lowest energy that is looked at, so no onset is given. A clear window, in which it stays under 1 just above the plasmon, is looked for only where the plasmon lies under 5 eV.", "At 633 nm, depending on the polarisation, it reflects 69% across c and 67% along c, a contrast of 2 points.", "The absorption of a small sphere of it in water has no strong, clear peak between 0.5 and 5 eV, but rises to 132 μm² per μm³ by 5 eV. The sphere's plasmon needs ε₁ near −3.5 and a small ε₂.", "From 1.10 eV to 1.36 eV, ε₁ is negative for one polarisation and positive for another, and that is the widest of several such stretches. But to count as hyperbolic it has to be larger in size than ε₂ in both, and no such range is 0.05 eV wide. Within that stretch it comes nearest at 1.24 eV, where ε is −3.6 + 34i across c and 1.1 + 31i along c."]}, "run_times": {"this_property": ["r²SCAN single point with independent-particle optics (6 atoms, 288 k-points, 87 empty bands, k·p interpolation between the k-points): 12 min on 4 vCPUs (AMD EPYC)."]}}